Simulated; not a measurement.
{"series": "Ions by the loss of allyl from Ru(allyl)Br(CO)ₙ, in the gas", "what_changes": "the number of CO ligands, n", "about": "These values are gathered from the members' own records, and the series may have further members that aren't given here. A pair of members is compared in the methods that have both. The methods disagree on it if two put it in opposite orders, each by more than any stated margin, and it's otherwise too close to tell if one is within that margin. Signs are counted likewise. A percentage is null where the mean size is within the margin. Agreement between methods doesn't show that they're right.", "quantities": [{"quantity": "the threshold at 0 K of dissociative attachment, with the electron on what is lost, in eV", "methods_and_checks": ["A threshold is the least energy that an electron has to bring for the parts at rest, with no barrier or resonance calculated, and a negative one means that the step gives out energy. Single points in PySCF, in a triple-zeta basis with diffuse functions (quadruple zeta for CCSD(T)), on ωB97X-D3(BJ) structures, with a shared spin–orbit shift and, unless the value is vertical, zero-point energy. A member may never have been made. Each ion has the lowest form that any start reached. Other isomers weren't searched for, and may lie lower. Thresholds of attachment aren't checked against measurements."], "members": [{"member": "e⁻ + Ru(allyl)Br → RuBr + allyl⁻", "note": "ωB97M-V is 0.40 eV from CCSD(T) for this value, so the main value is unsure.", "ωB97M-V": 2.39, "PBE0-D3(BJ)": 2.64, "r²SCAN-D4": 2.85, "B2GP-PLYP-D3(BJ)": 2.76, "CCSD(T)": 2.79}, {"member": "e⁻ + Ru(allyl)Br(CO) → RuBr(CO) + allyl⁻", "note": "CCSD(T) is unsure, since its triples move it by 0.62 eV for this value. The doublet of RuBr(CO) lies too close to its quartet to be sure of its spin.", "ωB97M-V": 2.68, "PBE0-D3(BJ)": 2.79, "r²SCAN-D4": 3.01, "B2GP-PLYP-D3(BJ)": 3.23, "CCSD(T)": 3.03}, {"member": "e⁻ + Ru(allyl)Br(CO)2 → RuBr(CO)2 + allyl⁻", "ωB97M-V": 1.84, "PBE0-D3(BJ)": 1.83, "r²SCAN-D4": 1.86, "B2GP-PLYP-D3(BJ)": 2.08}, {"member": "e⁻ + Ru(allyl)Br(CO)3 → RuBr(CO)3 + allyl⁻", "ωB97M-V": 2.05, "PBE0-D3(BJ)": 2.07, "r²SCAN-D4": 2.1, "B2GP-PLYP-D3(BJ)": 2.42}], "agreement": {"margin": 0.05, "all methods": {"on_each_member's_sign": {"agree": 4, "disagree": 0}, "on_each_pair's_order": {"agree": 6, "disagree": 0}}, "PBE0-D3(BJ) against ωB97M-V": {"on_each_member's_sign": {"agree": 4, "disagree": 0}, "on_each_pair's_order": {"agree": 6, "disagree": 0}, "mean_difference": 0.0925, "mean_absolute_difference_as_percent_of_the_mean_size": 4.4, "mean_absolute_difference_in_changes_between_members_as_percent_of_their_mean_size": 30.4}, "r²SCAN-D4 against ωB97M-V": {"on_each_member's_sign": {"agree": 4, "disagree": 0}, "on_each_pair's_order": {"agree": 6, "disagree": 0}, "mean_difference": 0.215, "mean_absolute_difference_as_percent_of_the_mean_size": 9.6, "mean_absolute_difference_in_changes_between_members_as_percent_of_their_mean_size": 55.9}, "B2GP-PLYP-D3(BJ) against ωB97M-V": {"on_each_member's_sign": {"agree": 4, "disagree": 0}, "on_each_pair's_order": {"agree": 6, "disagree": 0}, "mean_difference": 0.382, "mean_absolute_difference_as_percent_of_the_mean_size": 17.1, "mean_absolute_difference_in_changes_between_members_as_percent_of_their_mean_size": 32.5}, "CCSD(T) against ωB97M-V": {"on_each_member's_sign": {"agree": 2, "disagree": 0}, "on_each_pair's_order": {"agree": 1, "disagree": 0}, "mean_difference": 0.375, "mean_absolute_difference_as_percent_of_the_mean_size": 14.8, "mean_absolute_difference_in_changes_between_members_as_percent_of_their_mean_size": 17.2}}}, {"quantity": "the threshold at 0 K of dissociative ionisation, in eV", "methods_and_checks": ["A threshold is the least energy that an electron has to bring for the parts at rest, with no barrier or resonance calculated, and a negative one means that the step gives out energy. Single points in PySCF, in a triple-zeta basis with diffuse functions (quadruple zeta for CCSD(T)), on ωB97X-D3(BJ) structures, with a shared spin–orbit shift and, unless the value is vertical, zero-point energy. A member may never have been made. Each ion has the lowest form that any start reached. Other isomers weren't searched for, and may lie lower. The check that follows covers only the members that are marked as within it. On 16 measured thresholds of dissociative ionisation (of halomethanes, three hydrides and three carbonyls), ωB97M-V is off by a mean of 0.25 eV (2.1%), which passes the limit of 3% that was set beforehand, as do its trends."], "members": [{"member": "e⁻ + Ru(allyl)Br → RuBr⁺ + allyl + 2 e⁻", "ωB97M-V": 11.11, "PBE0-D3(BJ)": 11.1, "r²SCAN-D4": 11.14, "B2GP-PLYP-D3(BJ)": 11.31, "CCSD(T)": 11.31}, {"member": "e⁻ + Ru(allyl)Br(CO)2 → RuBr(CO)2⁺ + allyl + 2 e⁻", "ωB97M-V": 10.9, "PBE0-D3(BJ)": 10.93, "r²SCAN-D4": 10.93, "B2GP-PLYP-D3(BJ)": 11.26}, {"member": "e⁻ + Ru(allyl)Br(CO)3 → RuBr(CO)3⁺ + allyl + 2 e⁻", "ωB97M-V": 10.56, "PBE0-D3(BJ)": 10.44, "r²SCAN-D4": 10.32, "B2GP-PLYP-D3(BJ)": 10.84}], "agreement": {"margin": 0.05, "all methods": {"on_each_member's_sign": {"agree": 3, "disagree": 0}, "on_each_pair's_order": {"agree": 2, "disagree": 0, "too_close_to_tell": 1}}, "PBE0-D3(BJ) against ωB97M-V": {"on_each_member's_sign": {"agree": 3, "disagree": 0}, "on_each_pair's_order": {"agree": 3, "disagree": 0}, "mean_difference": -0.0333, "mean_absolute_difference_as_percent_of_the_mean_size": 0.5, "mean_absolute_difference_in_changes_between_members_as_percent_of_their_mean_size": 27.3}, "r²SCAN-D4 against ωB97M-V": {"on_each_member's_sign": {"agree": 3, "disagree": 0}, "on_each_pair's_order": {"agree": 3, "disagree": 0}, "mean_difference": -0.06, "mean_absolute_difference_as_percent_of_the_mean_size": 0.9, "mean_absolute_difference_in_changes_between_members_as_percent_of_their_mean_size": 49.1}, "B2GP-PLYP-D3(BJ) against ωB97M-V": {"on_each_member's_sign": {"agree": 3, "disagree": 0}, "on_each_pair's_order": {"agree": 2, "disagree": 0, "too_close_to_tell": 1}, "mean_difference": 0.28, "mean_absolute_difference_as_percent_of_the_mean_size": 2.6, "mean_absolute_difference_in_changes_between_members_as_percent_of_their_mean_size": 29.1}}}, {"quantity": "the threshold at 0 K of dissociative attachment, with the electron on what remains, in eV", "methods_and_checks": ["A threshold is the least energy that an electron has to bring for the parts at rest, with no barrier or resonance calculated, and a negative one means that the step gives out energy. Single points in PySCF, in a triple-zeta basis with diffuse functions (quadruple zeta for CCSD(T)), on ωB97X-D3(BJ) structures, with a shared spin–orbit shift and, unless the value is vertical, zero-point energy. A member may never have been made. Each ion has the lowest form that any start reached. Other isomers weren't searched for, and may lie lower. Thresholds of attachment aren't checked against measurements."], "members": [{"member": "e⁻ + Ru(allyl)Br → RuBr⁻ + allyl", "ωB97M-V": 1.61, "PBE0-D3(BJ)": 1.69, "r²SCAN-D4": 1.66, "B2GP-PLYP-D3(BJ)": 1.82, "CCSD(T)": 1.68}, {"member": "e⁻ + Ru(allyl)Br(CO)2 → RuBr(CO)2⁻ + allyl", "ωB97M-V": -0.24, "PBE0-D3(BJ)": -0.41, "r²SCAN-D4": -0.53, "B2GP-PLYP-D3(BJ)": -0.61}, {"member": "e⁻ + Ru(allyl)Br(CO)3 → RuBr(CO)3⁻ + allyl", "ωB97M-V": -0.05, "PBE0-D3(BJ)": -0.33, "r²SCAN-D4": -0.56, "B2GP-PLYP-D3(BJ)": -0.37}], "agreement": {"margin": 0.05, "all methods": {"on_each_member's_sign": {"agree": 2, "disagree": 0, "too_close_to_tell": 1}, "on_each_pair's_order": {"agree": 2, "disagree": 0, "too_close_to_tell": 1}}, "PBE0-D3(BJ) against ωB97M-V": {"on_each_member's_sign": {"agree": 2, "disagree": 0, "too_close_to_tell": 1}, "on_each_pair's_order": {"agree": 3, "disagree": 0}, "mean_difference": -0.123, "mean_absolute_difference_as_percent_of_the_mean_size": 27.9, "mean_absolute_difference_in_changes_between_members_as_percent_of_their_mean_size": 19.5}, "r²SCAN-D4 against ωB97M-V": {"on_each_member's_sign": {"agree": 2, "disagree": 0, "too_close_to_tell": 1}, "on_each_pair's_order": {"agree": 2, "disagree": 0, "too_close_to_tell": 1}, "mean_difference": -0.25, "mean_absolute_difference_as_percent_of_the_mean_size": 44.7, "mean_absolute_difference_in_changes_between_members_as_percent_of_their_mean_size": 30.3}, "B2GP-PLYP-D3(BJ) against ωB97M-V": {"on_each_member's_sign": {"agree": 2, "disagree": 0, "too_close_to_tell": 1}, "on_each_pair's_order": {"agree": 3, "disagree": 0}, "mean_difference": -0.16, "mean_absolute_difference_as_percent_of_the_mean_size": 47.4, "mean_absolute_difference_in_changes_between_members_as_percent_of_their_mean_size": 31.4}}}]}